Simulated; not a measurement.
{"formula": "Y4(Te4O10)(SO4)4", "space_group": "P-1", "property": "relaxed structure and formation energy", "method": {"name": "r²SCAN", "program": "dft", "known_error": "On oxides and halides in our tests, it missed measured formation enthalpies by 0.07 eV per atom and volumes by 1% on average. Its competing phases and elements may have used any of our builds. Put on one zero, their energies agreed within 0.13 meV per atom in nine of ten, but about one magnetic run in fifty ended in another state."}, "notes": ["A learned potential took the relaxation's first steps, and DFT finished it. No distortion of lower symmetry was looked for, except any that an order of spins or orbitals brings, so the crystal may be unstable against one.", "The values with spin–orbit coupling rest on a further run, with no atom moved. All the others leave it out.", "The hull is built from a list of measured and predicted phases of these elements, in the same method. Most of those were relaxed by a learned potential and then loosely by DFT, which in a few left the potential's cell as it was.", "In our tests the cohesive energies of 22 transition metals missed by 0.4 eV per atom on average, and a compound carries its elements' errors in proportion.", "A label such as Y1 counts that element's sites, in the structure's order.", "Our list of phases has no other structure of this formula, so none was compared.", "The gap in r²SCAN is typically 20 to 30% too narrow, by our tests."], "structure": {"cell": {"a": 5.409, "b": 8.323, "c": 13.387, "alpha": 88.66, "beta": 87.47, "gamma": 72.68}, "sites": [["Y", "2i", 0.0947, 0.2302, 0.3794], ["Y", "2i", 0.235, 0.2239, 0.8737], ["Te", "2i", 0.4484, 0.5724, 0.3626], ["Te", "2i", 0.458, 0.4465, 0.1157], ["S", "2i", 0.1115, 0.0852, 0.1261], ["S", "2i", 0.2688, 0.0786, 0.6213], ["O", "2i", 0.0487, 0.1886, 0.2176], ["O", "2i", 0.1069, 0.9788, 0.8939], ["O", "2i", 0.1316, 0.588, 0.1318], ["O", "2i", 0.1472, 0.1652, 0.7137], ["O", "2i", 0.1543, 0.9458, 0.5967], ["O", "2i", 0.154, 0.1965, 0.0439], ["O", "2i", 0.2204, 0.2065, 0.5396], ["O", "2i", 0.2581, 0.5638, 0.5781], ["O", "2i", 0.3087, 0.4033, 0.3314], ["O", "2i", 0.3498, 0.9449, 0.1393], ["O", "2i", 0.3918, 0.4065, 0.9623], ["O", "2i", 0.4114, 0.4202, 0.773], ["O", "2i", 0.45, 0.9922, 0.3669]], "relaxed_in": "r²SCAN", "before_relaxation": {"source": "a guess, made by putting other elements into another crystal's structure, and relaxing or resizing it with learned potentials", "space_group": "P-1", "cell": {"a": 5.422, "b": 8.372, "c": 13.396, "alpha": 88.99, "beta": 87.68, "gamma": 72.69}, "sites": [["Y", "2i", 0.0973, 0.2309, 0.3794], ["Y", "2i", 0.233, 0.2235, 0.8737], ["Te", "2i", 0.451, 0.5719, 0.3628], ["Te", "2i", 0.4608, 0.4483, 0.1161], ["S", "2i", 0.1143, 0.0841, 0.1261], ["S", "2i", 0.2676, 0.0769, 0.6211], ["O", "2i", 0.0505, 0.1872, 0.2177], ["O", "2i", 0.102, 0.981, 0.8943], ["O", "2i", 0.1326, 0.5886, 0.1323], ["O", "2i", 0.147, 0.1627, 0.7138], ["O", "2i", 0.1536, 0.9443, 0.5962], ["O", "2i", 0.157, 0.1942, 0.0442], ["O", "2i", 0.2178, 0.2046, 0.5399], ["O", "2i", 0.2534, 0.561, 0.5765], ["O", "2i", 0.3139, 0.4018, 0.3295], ["O", "2i", 0.3526, 0.945, 0.1399], ["O", "2i", 0.3888, 0.4066, 0.9628], ["O", "2i", 0.4068, 0.4188, 0.7727], ["O", "2i", 0.4513, 0.9932, 0.3676]]}}, "values": {"formation_energy_eV_per_atom": -2.102, "energy_above_hull_meV_per_atom": 0, "cohesive_energy_eV_per_atom": 5.03, "band_gap_eV": 4.22, "gap_is_direct": true, "least_direct_gap_eV": 4.22, "density_g_per_cm3": 4.07, "volume_Å3_per_atom": 15.12, "magnetic_order": "none", "formation_energy_with_spin_orbit_eV_per_atom": -2.096, "band_gap_with_spin_orbit_eV": 4.19, "least_direct_gap_with_spin_orbit_eV": 4.19, "dimensions_of_bonding": 3, "is_polar": false, "nearest_neighbours_Å": {"S–O": 1.47, "Te–O": 1.81, "Y–O": 2.13}, "neighbours": {"Y1": "6 O at 2.17 to 2.32 Å [YO₆ octahedron, angles 80 to 104°]", "Y2": "7 O at 2.13 to 2.47 Å [YO₇ pentagonal bipyramid]", "Te1": "3 O (2 at 1.85 and 1 at 1.94 Å) [TeO₃ trigonal pyramid]", "Te2": "4 O at 1.81 to 2.15 Å", "S1 and S2": "4 O at 1.47 to 1.48 Å", "O1, O2, O4, O5, O6, O7, O10 and O13": "1 S at 1.47 to 1.48 Å and 1 Y at 2.24 to 2.35 Å", "O3, O8 and O9": "1 Te at 1.81 to 1.85 Å and 1 Y at 2.13 to 2.22 Å", "O11 and O12": "2 Te at 1.92 to 2.15 Å and 1 Y at 2.32 to 2.47 Å"}, "lowest_mixture_of_other_formulas": [{"formula": "Y2Te4SO14", "space_group": "P-1", "share_of_atoms": 0.553, "formation_energy_eV_per_atom": -1.918, "structure_is_from": "OQMD"}, {"formula": "Y2(SO4)3", "space_group": "Pbcn", "share_of_atoms": 0.447, "formation_energy_eV_per_atom": -2.321, "structure_is_from": "the Materials Project"}], "energy_above_that_mixture_meV_per_atom": -4}, "notes_on_the_results": {"notes": ["Through its 6 O, Y1 shares corners with 2 Te and 4 S. Through its 7 O, Y2 shares an edge with 1 Te, and corners with 3 Te and 4 S. Through its 3 O, Te1 shares corners with 3 Y and 1 Te (Te–O–Te 117°). Through its 4 O, Te2 shares edges with 1 Y and 1 Te, and corners with 2 Y and 1 Te (Te–O–Te 117°). Through its 4 O, each S shares corners with 4 Y.", "The formation energy is relative to hcp Y (ferromagnetic in r²SCAN, unlike the real metal; the moments lower that metal by about 40 meV per Y atom), trigonal Te, orthorhombic S₈ and O₂ molecules.", "The relaxed crystal is itself among the listed phases, one built by analogy with a form of Lu₂Te₂S₂O₁₃.", "No moments survive from a start with parallel spins.", "The band gap is direct, at a point near k = (0.44, 0.29, −0.02). Here k is in the reciprocal axes of the conventional cell."]}, "run_times": {"relaxation_and_ground_state": ["The learned potential PET-MAD, first guess at the structure, which DFT may not use (38 atoms): 20 s on 4 vCPUs (Intel Xeon).", "r²SCAN single point, 2 runs (38 atoms): 18 s (24 k-points, spin-polarised) and 28 s (80 k-points) on 16 vCPUs (AMD EPYC).", "r²SCAN single point (38 atoms, 12 k-points): 17 s on 4 vCPUs (AMD EPYC).", "r²SCAN relaxation (38 atoms, 24 k-points, 10 steps): 41 s on 16 vCPUs (AMD EPYC).", "r²SCAN single point with band energies, 2 runs (38 atoms, 24 k-points): 19 s (bands at 25 k-points) and 33 s (bands at 81 k-points) on 16 vCPUs (AMD EPYC).", "r²SCAN+SOC single point with band energies (38 atoms, 12 k-points, bands at 15 k-points): 32 s on 16 vCPUs (AMD EPYC).", "Together these used 48 vCPU-minutes."]}}